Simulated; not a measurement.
{"formula": "CaGe3S4", "space_group": "Cmcm", "property": "Seebeck coefficient against doping and temperature", "of": {"carriers": "holes"}, "method": {"name": "Boltzmann equation at a constant relaxation time, on r²SCAN's bands with spin–orbit coupling", "program": "The DFT code and BoltzTraP2 26.3.1", "known_error": "In our tests on 18 doped crystals with gaps under 1 eV in r²SCAN, it missed 76 measured coefficients by 24 μV/K in the median, and nine in ten by under 100. Our checks add no k-points between the lines that a note describes, so a value can occasionally be off by several times what they show, above all where many bands cross near an edge, as in a supercell."}, "notes": ["Each mass is that of one parabolic band with as many holes and the same conductivity or Seebeck coefficient. Those are of the holes alone, and count the undoped crystal's own among them.", "The values without an axis are for grains of all orientations side by side.", "While one sign of carrier conducts, the coefficient depends on how the relaxation time changes with energy, and not on its length. The second set of values has scattering in proportion to the density of states, which in doped crystals missed measurements by more, nearly always falling short, and sometimes had the wrong sign.", "Doping only moves the Fermi level in the static crystal's bands, which is crude at 10²¹ per cm³. Phonon drag and polarons are left out, and whether the crystal can be so doped or so heated isn't calculated."], "caution": "Some of these results are doubtful; see the notes after them.", "structure": {"cell": {"a": 7.726, "b": 8.244, "c": 11.128}, "sites": [["Ca", "4c", 0, 0.2416, 0.25], ["Ge", "4c", 0, 0.7813, 0.25], ["Ge", "8e", 0.2794, 0, 0], ["S", "8f", 0, 0.2879, 0.5033], ["S", "8g", 0.2364, 0.9798, 0.25]], "relaxed_in": "r²SCAN", "starting_structure": "a calculated one from the Open Quantum Materials Database"}, "values": {"net_doping_per_cm3": [1e+18, 1e+19, 1e+20, 1e+21], "seebeck_coefficient_microvolt_per_K": {"300 K": [313, 132, 35, null], "600 K": [399, 209, 74, null], "900 K": [404, 269, 123, null]}, "seebeck_coefficient_with_scattering_by_density_of_states_microvolt_per_K": {"300 K": [274, 96, 5, null], "600 K": [350, 159, 15, null], "900 K": [383, 203, 37, null]}, "seebeck_coefficient_by_axis_microvolt_per_K": {"a": {"300 K": [336, 149, 39, null], "600 K": [421, 228, 89, null], "900 K": [413, 296, 154, null]}, "b": {"300 K": [312, 131, 32, null], "600 K": [396, 206, 72, null], "900 K": [419, 267, 125, null]}, "c": {"300 K": [310, 130, 35, null], "600 K": [396, 206, 71, null], "900 K": [397, 264, 114, null]}}, "conductivity_over_relaxation_time_1e18_per_ohm_m_s": {"300 K": [0.14, 1.4, 9.8, null], "600 K": [0.13, 1.3, 9.3, null], "900 K": [0.12, 1.1, 8.2, null]}, "conductivity_over_relaxation_time_by_axis_1e18_per_ohm_m_s": {"a": {"300 K": [0.041, 0.45, 4.2, null], "600 K": [0.044, 0.45, 4.0, null], "900 K": [0.048, 0.42, 3.7, null]}, "b": {"300 K": [0.12, 1.1, 7.6, null], "600 K": [0.11, 1.0, 7.2, null], "900 K": [0.099, 0.87, 6.4, null]}, "c": {"300 K": [0.27, 2.6, 18, null], "600 K": [0.24, 2.3, 17, null], "900 K": [0.23, 2.0, 15, null]}}, "undoped_seebeck_coefficient_microvolt_per_K": {"600 K": 113, "900 K": 70}, "undoped_seebeck_coefficient_with_scattering_by_density_of_states_microvolt_per_K": {"600 K": 514, "900 K": 388}, "undoped_seebeck_coefficient_by_axis_microvolt_per_K": {"a": {"600 K": 159, "900 K": -30}, "b": {"600 K": 373, "900 K": 179}, "c": {"600 K": 24, "900 K": 52}}, "undoped_conductivity_over_relaxation_time_1e18_per_ohm_m_s": {"600 K": 0.0021, "900 K": 0.05}, "undoped_conductivity_over_relaxation_time_by_axis_1e18_per_ohm_m_s": {"a": {"600 K": 0.00065, "900 K": 0.021}, "b": {"600 K": 0.0013, "900 K": 0.035}, "c": {"600 K": 0.0042, "900 K": 0.094}}, "undoped_carriers_of_each_sign_per_cm3": {"600 K": 9600000000000000.0, "900 K": 2.8e+17}, "fermi_level_below_the_valence_band_top_eV": {"300 K": [-0.03, 0.05, 0.27, null], "600 K": [-0.12, 0.02, 0.25, null], "900 K": [-0.22, -0.04, 0.22, null]}, "conductivity_mass_in_electron_masses": {"300 K": [0.2, 0.2, 0.29, null], "600 K": [0.22, 0.23, 0.3, null], "900 K": [0.25, 0.26, 0.34, null]}, "seebeck_mass_in_electron_masses": {"300 K": [0.24, 0.24, 0.25, null], "600 K": [0.24, 0.24, 0.28, null], "900 K": [0.26, 0.27, 0.34, null]}, "highest_power_factor_over_relaxation_time_1e10_W_per_m_K2_s": {"300 K": 3.3, "600 K": 14, "900 K": 30}, "doping_at_that_power_factor_per_cm3": {"300 K": 4e+20, "600 K": 5e+20, "900 K": 7e+20}, "seebeck_coefficient_at_that_power_factor_microvolt_per_K": {"300 K": 37, "600 K": 73, "900 K": 101}, "with_a_coefficient_of_at_least_100_microvolt_per_K": {"highest_power_factor_over_relaxation_time_1e10_W_per_m_K2_s": {"300 K": 2.4, "600 K": 6.0}, "doping_at_that_power_factor_per_cm3": {"300 K": 8e+18, "600 K": 2e+19}, "seebeck_coefficient_at_that_power_factor_microvolt_per_K": {"300 K": 145, "600 K": 147}}, "gap_of_these_bands_eV": 0.78}, "ground_state": {"method": "r²SCAN", "program": "dft", "energy_above_hull_meV_per_atom": 122, "magnetic_order": "none"}, "notes_on_the_results": {"notes": ["The undoped crystal's own electrons and holes change the coefficient by 10 μV/K or more up to 10¹⁸ per cm³ at 900 K, and the second set's often at heavier doping and lower temperature too. Those values hang on the gap, and on giving electrons and holes the same relaxation time. r²SCAN usually makes a gap too narrow. HSE06 gives these bands a gap of 1.10 eV.", "The bands have a gap of 0.78 eV, against a gap of 0.79 eV without spin–orbit coupling.", "Within 0.3 eV of their top, the valence bands have maxima at the zone-boundary point k = (0, 1, 0) (one valley). Here k is in the reciprocal axes of the conventional cell. Valleys with a barrier of under 15 meV between them count as one. Where two bands cross, the interpolation can make the crossing look like a valley.", "The sums count the calculated bands' states within 1.2 eV of the band edges, with BoltzTraP2's limit on the Fermi function's argument (fd._FD_XMAX) set to 60. For the second set, our script finds the mean squared velocity at each energy in bins of 0.005 meV, on up to eight randomly shifted k-meshes.", "BoltzTraP2 interpolated the bands from 1,769 k-points that symmetry leaves distinct, and misses further points near the edges by about 1 meV. The crystal's lattice planes lie up to 11.1 Å apart, so each k-point near a band edge was put on a line of 12 across the zone, at right angles to those planes. As a check, the sums were repeated with lines of half as many, and with a Fourier series that is smoother from one line to the next, each time with other random shifts. That changes the given tables of Seebeck coefficients and conductivities by 5% or less, with a coefficient's size taken as at least 86 μV/K and at most 500.", "The undoped values hang on the gap, and the coefficient above all on the assumption that electrons and holes have the same relaxation time. At 600 K they hold only for a perfect crystal, since a real one's defects can outnumber so few carriers. At 300 K so few carriers cross the gap that they aren't given.", "A null Seebeck coefficient at one doping is where the Fermi level would lie over 0.5 eV beyond the gap, which wasn't calculated.", "The highest power factor is sought among the dopings of 10¹⁷ to 10²¹ per cm³ that give the coefficient the carriers' own sign, and leave the Fermi level within 0.5 eV of the gap. At 300, 600 and 900 K it is still rising at one of those limits. At 300 and 600 K its coefficient is under 100 μV/K in size, so the carriers' own conduction of heat would leave a poor thermoelectric.", "The remaining notes are on the crystal's structure and ground state.", "At its size, the gap in r²SCAN is typically 20 to 40% too narrow, by our tests, and can be under half the real one."]}, "run_times": {"this_property": ["r²SCAN+SOC single point with band energies, 4 runs (16 atoms, 75 k-points): from 40 s (bands at 129 k-points) to 2.3 min (bands at 135 k-points) on 16 vCPUs, summing to 5.5 min.", "r²SCAN+SOC single point with band energies, 6 runs (16 atoms, 75 k-points): from 2.1 min to 5.0 min (both of those: bands at 219 k-points) on 16 vCPUs (Intel Xeon), summing to 21 min.", "BoltzTraP2, band interpolation and Boltzmann transport, 3 runs (16 atoms, 15 bands): from 30 s to 45 s (both of those: 1,769 irreducible k-points) on 4 vCPUs (AMD EPYC), summing to 2.0 min.", "BoltzTraP2, band interpolation and search for valleys (16 atoms, 15 bands, 460 irreducible k-points): 11 s on 4 vCPUs (AMD EPYC).", "Together these used 7.3 vCPU-hours."]}}